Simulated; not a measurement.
{"formula": "CsRb2PdF6", "space_group": "P2_1/c", "property": "magnetic ground state among collinear orders", "method": {"name": "r²SCAN", "program": "dft", "known_error": "On insulators without a U in our tests, it told rightly whether a magnet has a net moment or is an antiferromagnet in 124 of 135, missed measured ordered moments by 0.4 μB on average, and gave an order to 9 of 22 that really have none. Its competing phases and elements may have used any of our builds. Put on one zero, their energies agreed within 0.13 meV per atom in nine of ten, but about one magnetic run in fifty ended in another state."}, "notes": ["The moments are spins alone, and a site's is that within a sphere whose radius is about 0.4 of its atom's shortest bond.", "A label such as F1 counts that element's sites, in the structure's order."], "caution": "Some of these results are doubtful; see the notes after them.", "structure": {"cell": {"a": 6.64, "b": 6.476, "c": 11.101, "beta": 120.77}, "sites": [["Cs", "2a", 0, 0, 0], ["Rb", "4e", 0.2737, 0.0461, 0.7613], ["Pd", "2d", 0.5, 0, 0.5], ["F", "4e", 0.176, 0.042, 0.297], ["F", "4e", 0.3384, 0.6814, 0.0652], ["F", "4e", 0.4078, 0.243, 0.5687]], "relaxed_in": "r²SCAN", "starting_structure": "a calculated one from the Alexandria database"}, "values": {"magnetic_order": "antiferromagnetic", "kind_of_order_is_decided_in_this_method": false, "net_moment_μB_per_formula_unit": 0.0, "site_moments_μB": {"Pd": [0.61, -0.61], "F1": [0.12, -0.12]}, "list_of_orders": [{"order": "the ground state's order (spins opposed in half of the Pd–Pd pairs at 6.43 Å, none at 6.48 Å and none at 6.64 Å)", "energy_meV_per_magnetic_atom": -0.8}, {"order": "spins opposed in all of the Pd–Pd pairs at 6.43 Å, none at 6.48 Å and all at 6.64 Å", "energy_meV_per_magnetic_atom": -0.8}, {"order": "spins opposed in none of the Pd–Pd pairs at 6.43 Å, none at 6.48 Å and all at 6.64 Å", "energy_meV_per_magnetic_atom": -0.8}, {"order": "parallel spins", "energy_meV_per_magnetic_atom": 0}]}, "ground_state": {"method": "r²SCAN", "program": "dft", "energy_above_hull_meV_per_atom": 43}, "notes_on_the_results": {"notes": ["By their coarse meshes of k-points, the list's energies can be several meV off.", "The lowest orders that were compared lie within 1 meV per magnetic atom of each other, so in this method the crystal would order only below about 10 K, if at all, unless other pairs of spins couple more strongly.", "The magnetic order is undecided, since the lowest states are too close to rank with confidence. One of them has a net moment of 1.0 μB per formula unit, and the values are for another. Spins are opposed in half of the Pd–Pd pairs at 6.43 Å and in none at 6.48 Å. The spins form (001) layers 4.8 Å apart, two up and two down. With its spins parallel, the net moment is 1.00 μB per formula unit, which counts the spin outside the spheres too.", "This is the lowest state found from nine collinear starts. The list's distances and energies, per Pd, are from rougher runs with fewer k-points, on the structure relaxed from parallel spins. With the full k-points, and relaxed only where that promised a gain, this state lies 0.3 meV per Pd below parallel spins. Relaxing this order promised next to no gain, so its structure is the one to which the parallel start relaxed. In the rougher runs, an opposed order at −0.8 meV per Pd has a gap in r²SCAN that is 0.13 eV wider than parallel spins'. The list leaves out further states, from 0.0 up.", "Without a U, the gap in r²SCAN of a compound with moments on an open d shell can be several times too narrow."]}}